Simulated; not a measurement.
{"formula": "UO2(SeO3)", "space_group": "P2_1/m", "property": "surface energy and band edges", "of": {"face": "(0 0 1)", "termination": "Se, with 2 O at 0.19 Å beneath it as cut"}, "method": {"name": "r²SCAN+rVV10 on a slab, with HSE06 for the band edges that are marked so", "program": "dft", "known_error": "In our tests on ten faces, ionisation energies were on average 0.4 eV off in HSE06 and 0.8 in r²SCAN, and up to 1.1 and 1.7 too low (MgO), and seven faces' affinities 0.3 and 0.4 eV off on average, and up to 0.9 and 1.2; the surface energy is untested."}, "notes": ["Layers, chains or molecules can stay where the learned potential left them, with forces under the limit, so the outer atoms' moves are unsure.", "The cut breaks no bond between nearest neighbours.", "The slab is bare and stoichiometric. A learned potential (PET-OMat) chose its cut and starting positions, from which r²SCAN+rVV10 relaxed it, with its middle held. A reconstruction may have been missed.", "The remaining notes are on the crystal's structure and ground state.", "Where empty 5f levels set the gap, that in r²SCAN+rVV10 can be far narrower than a hybrid functional's, and we haven't tested it against measurement.", "With spin–orbit coupling a gap in r²SCAN+rVV10 is usually too narrow, so it needn't be nearer the real one than the gap without."], "caution": "Some of these results are doubtful; see the notes after them.", "values": {"surface_energy_J_per_m2": null, "ionisation_energy_eV": 7.28, "electron_affinity_eV": 4.88, "ionisation_energy_hse06_eV": 7.99, "electron_affinity_hse06_eV": 3.86, "gap_at_face_eV": 2.4, "tensile_surface_stress_averaged_over_directions_N_per_m": -0.5, "outer_atoms_move_out_from_slab_middle_A": {"Se": -0.03}}, "structure": {"cell": {"a": 4.231, "b": 9.284, "c": 5.282, "beta": 93.17}, "sites": [["U", "2a", 0, 0, 0], ["Se", "2e", 0.3944, 0.25, 0.6739], ["O", "2e", 0.0191, 0.25, 0.782], ["O", "4f", 0.0159, 0.0961, 0.29], ["O", "4f", 0.4991, 0.6041, 0.1406]], "relaxed_in": "r²SCAN+rVV10", "starting_structure": "a measured one from the Crystallography Open Database", "slab": {"atoms": 42, "thickness_A": 15.8, "surface_cell": {"a": 4.23, "b": 9.28, "gamma": 90.0}}}, "ground_state": {"method": "r²SCAN+rVV10", "program": "dft", "energy_above_hull_meV_per_atom": 0, "magnetic_order": "none"}, "notes_on_the_results": {"notes": ["Relaxed in a learned potential, the crystal would itself distort in this face's cell. That may have lowered the surface energy by up to 0.16 J/m², so it isn't given as a value. The slab's free planes may have distorted too, so its other values are less sure.", "The band edges in HSE06 rest on its gap for the crystal, of 4.13 eV. Spin–orbit coupling, which is left out, may narrow this gap, as it does those of UO₃'s forms by 0.4 to 1.0 eV (Wei et al., 2025). Without it, HSE06's gaps for four of those are 0.3 to 1.3 eV wider than the measured ones. A uranyl group also absorbs light from about 2.5 eV (Skrodzki et al., 2018, Sci. Rep. 8, 11629), by an excitation within the group, which a band gap leaves out.", "The values leave out spin–orbit coupling, which takes the crystal's gap from 2.40 to 2.04 eV, and can move both band edges."]}, "run_times": {"this_property": ["The learned potential PET-OMat, first guess at the structure, which DFT may not use (14 atoms): 13 s on 4 vCPUs (Intel Xeon).", "The learned potential PET-OMat, screening and relaxations of candidate slabs, 3 runs (at most 128 atoms): from 2.2 min (1 face) to 9.1 min (13 faces) on 16 vCPUs (AMD EPYC), summing to 16 min.", "r²SCAN+rVV10 relaxation in a fixed cell, 8 runs (cell with vacuum): from 13 s (28 atoms, 8 k-points, 6 steps) to 80 s (56 atoms, 6 k-points, 9 steps) on 16 vCPUs, summing to 6.5 min.", "r²SCAN+rVV10 single point, 11 runs (cell with vacuum): from 14 s (56 atoms, 4 k-points) to 55 s (84 atoms, 12 k-points) on 16 vCPUs, summing to 6.3 min.", "r²SCAN+rVV10 single point, 4 runs: from 7 s (14 atoms, 75 k-points) to 14 s (28 atoms, 6 k-points, cell with vacuum) on 4 vCPUs (AMD EPYC), summing to 40 s.", "r²SCAN+rVV10 single point with band energies, 4 runs (cell with vacuum): from 51 s (42 atoms, 15 k-points, bands at 21 k-points) to 1.8 min (84 atoms, 12 k-points, bands at 14 k-points) on 16 vCPUs (Intel Xeon), summing to 6.0 min.", "r²SCAN+rVV10 single point with band energies, 2 runs (14 atoms, bands at 1 k-point): 6 s (40 k-points) and 7 s (48 k-points) on 4 vCPUs (AMD EPYC).", "HSE06 single point with band energies (14 atoms, 48 k-points, bands at 1 k-point): 67 s on 16 vCPUs (AMD EPYC).", "HSE06 single point, 4 runs (cell with vacuum): from 2.6 min (28 atoms, 6 k-points) to 2.1 h (56 atoms, 4 k-points) on 16 vCPUs, summing to 4.8 h.", "Together these used 86 vCPU-hours.", "These runs were for 4 cuts of its faces together."]}}